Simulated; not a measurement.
{"formula": "KNa2LiFe2Ti2Si8O24", "space_group": "Cc", "property": "a calculation that gave no result", "of": {"calculation": "magnetocrystalline anisotropy", "settings": {"functional": "r2SCAN", "self-consistent": false}}, "method": {"name": "magnetocrystalline anisotropy, for the crystal as relaxed in r²SCAN+U (U = 2.5 eV on Fe and 1.4 eV on Ti)", "program": "dft"}, "notes": ["The remaining notes are on the crystal's structure and ground state.", "In our tests on oxides, the gap in r²SCAN with a U missed measured ones by 0.5 eV on average, and was about as often too wide as too narrow.", "r²SCAN+U can choose the wrong magnetic order, or give one to a crystal that really has none."], "caution": "The crystal's structure or ground state is in some doubt; see the notes after the results.", "structure": {"cell": {"a": 16.48, "b": 12.517, "c": 9.996, "beta": 115.67}, "sites": [["K", "4a", 0.0001, 0.0801, -0.0001], ["Na", "4a", 0.2348, 0.2001, 0.4423], ["Na", "4a", 0.2599, 0.2983, 0.0469], ["Li", "4a", 0.496, 0.0651, 0.9909], ["Fe", "4a", 0.0885, 0.4407, 0.8651], ["Fe", "4a", 0.338, 0.1823, 0.8486], ["Ti", "4a", 0.1568, 0.3254, 0.6479], ["Ti", "4a", 0.4114, 0.052, 0.6358], ["Si", "4a", 0.0221, 0.2297, 0.3353], ["Si", "4a", 0.1052, 0.3502, 0.1708], ["Si", "4a", 0.143, 0.0955, 0.808], ["Si", "4a", 0.2294, 0.0264, 0.1402], ["Si", "4a", 0.2706, 0.4757, 0.3599], ["Si", "4a", 0.3534, 0.407, 0.6893], ["Si", "4a", 0.3936, 0.148, 0.3333], ["Si", "4a", 0.475, 0.2732, 0.1656], ["O", "4a", 0.0351, 0.1166, 0.7238], ["O", "4a", 0.0425, 0.4493, 0.178], ["O", "4a", 0.0438, 0.3243, 0.6773], ["O", "4a", 0.073, 0.2405, 0.2249], ["O", "4a", 0.104, 0.2135, 0.4993], ["O", "4a", 0.1106, 0.3301, 0.0182], ["O", "4a", 0.1284, 0.432, 0.5267], ["O", "4a", 0.1592, 0.0515, 0.9711], ["O", "4a", 0.1667, 0.0053, 0.2265], ["O", "4a", 0.2027, 0.1976, 0.816], ["O", "4a", 0.2097, 0.3682, 0.3001], ["O", "4a", 0.2097, 0.4204, 0.841], ["O", "4a", 0.2855, 0.3095, 0.6715], ["O", "4a", 0.2867, 0.1354, 0.2105], ["O", "4a", 0.2941, 0.0738, 0.6531], ["O", "4a", 0.3328, 0.4901, 0.2707], ["O", "4a", 0.3422, 0.4503, 0.5289], ["O", "4a", 0.3762, 0.051, 0.0084], ["O", "4a", 0.3911, 0.1666, 0.4915], ["O", "4a", 0.3929, 0.2902, 0.0074], ["O", "4a", 0.4308, 0.255, 0.2851], ["O", "4a", 0.4487, 0.0442, 0.3213], ["O", "4a", 0.4575, 0.1694, 0.816], ["O", "4a", 0.46, 0.3788, 0.7794]], "relaxed_in": "r²SCAN+U (U = 2.5 eV on Fe and 1.4 eV on Ti)", "starting_structure": "a measured one from the Crystallography Open Database"}, "ground_state": {"method": "r²SCAN+U", "program": "dft", "energy_above_hull_meV_per_atom": 0, "magnetic_order": "ferromagnetic", "kind_of_order_is_decided_in_this_method": false}, "notes_on_the_results": {"notes": ["The anisotropy is not settled, since the spins' response to spin–orbit coupling comes out unstable. An unstable response may be the method's fault, or the calculated collinear order may be no minimum.", "The remaining notes are on the crystal's structure and ground state.", "The magnetic order is undecided, since the lowest states are too close to rank with confidence."]}, "run_times": {"this_calculation": ["r²SCAN single point with force-theorem magnetic anisotropy, stopped by an error, 3 runs (80 atoms, 12 k-points, spin-polarised): 9.6 to 21 min each on 16 vCPUs (Intel Xeon), summing to 41 min."]}}